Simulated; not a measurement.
{"formula": "Sr3Y2BiCu3FeO12", "space_group": "Amm2", "property": "relaxed structure and formation energy", "method": {"name": "r²SCAN+U (U = 3 eV on Cu and 2.5 eV on Fe)", "program": "our DFT code", "known_error": "On oxides, oxysalts and halides of mono- and divalent Cu in our tests, each left out of the fit of its elements' energies, it missed measured formation enthalpies by 0.02 eV per atom on average. Its competing phases and elements may have used any of our builds. Put on one zero, their energies agreed within 0.13 meV per atom in nine of ten, but about one magnetic run in fifty ended in another state."}, "notes": ["A learned potential took the relaxation's first steps, and DFT finished it. No distortion of lower symmetry was looked for, except any that an order of spins or orbitals brings, so the crystal may be unstable against one.", "The values with spin–orbit coupling rest on a further run, with no atom moved and the spins started along c. All the others leave it out. In our tests on six compounds, our DFT code and VASP differed by 0.01 eV per atom on average in the coupling's effect on the formation energy.", "The hull is built from a list of measured and predicted phases of these elements, in the same method. Most of those were relaxed by a learned potential and then loosely by DFT, which in a few left the potential's cell as it was.", "The energies of the metals with a U, and of O₂, F₂ and Cl₂, each have a shift that is fitted to measured formation enthalpies.", "A label such as Sr1 counts that element's sites, in the structure's order.", "In our tests on ten oxides and oxychlorides of divalent Cu, the gap in r²SCAN with a U missed measured ones by 0.4 eV on average, and was from 1.0 too narrow to 0.4 too wide.", "r²SCAN+U can choose the wrong magnetic order, or give one to a crystal that really has none.", "Where Cu is beyond divalent, the gap and the moments can be false: r²SCAN with a U gave both to LaCuO₃, whose films are paramagnetic metals (Wang et al., arXiv:2504.07369, 2025)."], "caution": "Some of these results are doubtful; see the notes after them.", "values": {"formation_energy_eV_per_atom": -2.312, "energy_above_hull_meV_per_atom": 44, "band_gap_eV": 1.04, "density_g_per_cm3": 6.3, "volume_Å3_per_atom": 13.04, "magnetic_order": "ferrimagnetic", "kind_of_order_is_decided_in_this_method": false, "net_moment_μB_per_formula_unit": 4.0, "formation_energy_with_spin_orbit_eV_per_atom": -2.295, "band_gap_with_spin_orbit_eV": 0.98, "dimensions_of_bonding": 3, "is_polar": true, "nearest_neighbours_Å": {"Fe–O": 1.89, "Cu–O": 1.92, "Bi–O": 2.09, "Y–O": 2.32, "Sr–O": 2.41}, "neighbours": {"Sr1": "9 O (1 at 2.41 and 8 at 2.70 to 2.81 Å)", "Sr2": "9 O (1 at 2.59, 4 at 2.73 and 4 at 2.83 Å)", "Sr3": "9 O at 2.42 to 2.80 Å", "Y1 and Y2": "8 O at 2.32 to 2.46 Å [YO₈ cube]", "Bi": "5 O (1 at 2.09 and 4 at 2.70 Å) [4 more O at 3.04 Å]", "Cu1 and Cu3": "5 O (4 at 1.93 and 1 at 2.23 to 2.24 Å) [CuO₅ square pyramid]", "Cu2": "5 O (4 at 1.92 and 1 at 2.42 Å) [CuO₅ square pyramid]", "Fe": "5 O (1 at 1.89 and 4 at 1.94 Å) [FeO₅ square pyramid]", "O1": "1 Fe at 1.89 Å and 5 Sr (1 at 2.59, 2 at 2.70 and 2 at 2.71 Å)", "O2 and O3": "1 Cu at 2.23 to 2.24 Å, 3 Sr (1 at 2.41 to 2.42 and 2 at 2.73 Å) and 2 Bi at 2.70 Å", "O4": "1 Bi at 2.09 Å, 1 Cu at 2.42 Å (Bi–O–Cu 180°) and 4 Sr at 2.74 Å", "O5": "2 Cu at 1.93 Å (161° apart), 2 Y at 2.32 and 2.33 Å and 1 Sr at 2.83 Å", "O6": "1 Cu at 1.92 Å, 1 Fe at 1.94 Å (Cu–O–Fe 162°), 2 Y at 2.43 and 2.46 Å and 2 Sr at 2.80 and 2.81 Å"}, "shortest_distances_of_other_pairs_Å": {"Sr–Fe": 3.14, "Y–Cu": 3.14, "Sr–Cu": 3.23, "Y–Fe": 3.32, "Cu–Cu": 3.34, "Bi–Cu": 3.38, "Sr–Y": 3.48, "Cu–Fe": 3.62, "Y–Bi": 3.67, "Sr–Bi": 3.74, "Sr–Sr": 3.81, "Y–Y": 3.81}, "lowest_mixture_of_other_formulas": [{"formula": "Y2O3", "space_group": "Ia-3", "share_of_atoms": 0.227, "formation_energy_eV_per_atom": -3.96, "structure_is_from": "the Materials Project"}, {"formula": "Sr2Bi2O5", "space_group": "Pnma", "share_of_atoms": 0.204, "formation_energy_eV_per_atom": -2.212, "structure_is_from": "the Materials Project"}, {"formula": "Sr2Fe2O5", "space_group": "Ima2", "share_of_atoms": 0.204, "formation_energy_eV_per_atom": -2.415}, {"formula": "CuO", "space_group": "C2/c", "share_of_atoms": 0.182, "formation_energy_eV_per_atom": -0.813, "structure_is_from": "the Materials Project"}, {"formula": "SrCuO2", "space_group": "Cmcm", "share_of_atoms": 0.182, "formation_energy_eV_per_atom": -1.993, "structure_is_from": "the Materials Project"}], "energy_above_that_mixture_meV_per_atom": 44}, "structure": {"cell": {"a": 5.383, "b": 5.383, "c": 19.799}, "sites": [["Sr", "2a", 0, 0, 0], ["Sr", "2a", 0, 0, 0.3562], ["Sr", "2b", 0.5, 0, 0.5007], ["Y", "2a", 0, 0, 0.1804], ["Y", "2b", 0.5, 0, 0.6834], ["Bi", "2b", 0.5, 0, 0.8688], ["Cu", "2a", 0, 0, 0.7655], ["Cu", "2b", 0.5, 0, 0.0968], ["Cu", "2b", 0.5, 0, 0.2653], ["Fe", "2a", 0, 0, 0.5824], ["O", "2a", 0, 0, 0.487], ["O", "2a", 0, 0, 0.8782], ["O", "2b", 0.5, 0, 0.3783], ["O", "2b", 0.5, 0, 0.9744], ["O", "8f", 0.2478, 0.2479, 0.2494], ["O", "8f", 0.2484, 0.248, 0.6045]], "relaxed_in": "r²SCAN+U (U = 3 eV on Cu and 2.5 eV on Fe)", "before_relaxation": {"source": "a calculated one from the Materials Project", "space_group": "Amm2", "cell": {"a": 5.413, "b": 5.413, "c": 20.028}, "sites": [["Sr", "2a", 0, 0, 0], ["Sr", "2a", 0, 0, 0.3585], ["Sr", "2b", 0.5, 0, 0.5004], ["Y", "2a", 0, 0, 0.1815], ["Y", "2b", 0.5, 0, 0.6841], ["Bi", "2b", 0.5, 0, 0.8687], ["Cu", "2a", 0, 0, 0.767], ["Cu", "2b", 0.5, 0, 0.0984], ["Cu", "2b", 0.5, 0, 0.2666], ["Fe", "2a", 0, 0, 0.584], ["O", "2a", 0, 0, 0.4883], ["O", "2a", 0, 0, 0.8794], ["O", "2b", 0.5, 0, 0.3796], ["O", "2b", 0.5, 0, 0.975], ["O", "8f", 0.2483, 0.2478, 0.2517], ["O", "8f", 0.2481, 0.2476, 0.6067]]}}, "notes_on_the_results": {"notes": ["Through their 9 O, Sr1 and Sr3 each share faces with 4 Sr, 1 Y, 2 Cu and 2 Fe, edges with 2 Sr and 2 Bi, and corners with 4 Sr, 4 Y and 1 Cu. Through its 9 O, Sr2 shares faces with 1 Y and 4 Cu, edges with 4 Sr and 4 Bi, and corners with 4 Sr, 4 Y and 1 Fe. Through its 8 O, Y1 shares faces with 2 Sr, edges with 4 Y, 6 Cu and 2 Fe, and corners with 4 Sr. Through its 8 O, Y2 shares a face with 1 Sr, edges with 4 Y, 6 Cu and 2 Fe, and corners with 8 Sr. Through its 5 O, Bi shares edges with 8 Sr, and corners with 4 Bi (Bi–O–Bi 172°) and 5 Cu. Through their 5 O, Cu1 and Cu3 each share faces with 2 Sr, edges with 4 Y, and corners with 1 Sr, 2 Bi and 4 Cu (Cu–O–Cu 161°). Through its 5 O, Cu2 shares faces with 4 Sr, edges with 4 Y, and corners with 1 Bi and 4 Fe. Through its 5 O, Fe shares faces with 4 Sr, edges with 4 Y, and corners with 1 Sr and 4 Cu.", "The formation energy is relative to fcc Sr (ferromagnetic in r²SCAN, unlike the real metal; the moments lower that metal by about 8 meV per Sr atom), hcp Y (ferromagnetic in r²SCAN, unlike the real metal; the moments lower that metal by about 40 meV per Y atom), rhombohedral Bi, Cu's fitted energy, Fe's fitted energy and O₂'s fitted energy.", "No other structure of this formula was found to lie lower.", "The magnetic order is undecided, since the lowest states are too close to rank with confidence.", "Occupations of the d shells' natural orbitals, out of 1 for each spin, with U = 3 eV on Cu and 2.5 eV on Fe: Cu1, majority 1.00, 0.99 × 2, 0.98 × 2 and minority 1.00 × 3, 0.97, 0.41; Cu2, majority 1.00, 0.99 × 2, 0.98 × 2 and minority 1.00 × 3, 0.97, 0.43; Cu3, majority 1.00, 0.99 × 2, 0.98 × 2 and minority 1.00 × 3, 0.97, 0.41; Fe, majority 1.00, 0.99 × 3, 0.97 and minority 0.28, 0.25, 0.16 × 2, 0.11.", "The electrons with a U may settle in several states, and this is the lowest that a search found in this cell.", "Whether the band gap is direct is left open, since the calculated cell is nearly 2 copies of a smaller one, whose bands it folds together."]}, "run_times": {"relaxation_and_ground_state": ["The learned potential PET-OMat, first guess at the structure, which DFT may not use (22 atoms): 15 s on 4 vCPUs (AMD EPYC).", "Our DFT code, r²SCAN+U single point, 6 runs (22 atoms): from 22 s (20 k-points, spin-polarised, light settings) to 58 s (36 k-points, spin-polarised) on 4 vCPUs (AMD EPYC), summing to 4.0 min.", "Our DFT code, r²SCAN+U single point, 39 runs (spin-polarised): from 16 s (22 atoms, 100 k-points, light settings) to 85 s (44 atoms, 50 k-points, light settings) on 16 vCPUs, summing to 30 min.", "Our DFT code, r²SCAN+U search for the lowest filling of the orbitals, 2 runs (22 atoms, 15 k-points, spin-polarised, light settings): 27 s to 3.5 min each on 4 vCPUs (AMD EPYC).", "Our DFT code, r²SCAN+U relaxation, 3 runs (spin-polarised): from 34 s (22 atoms, 36 k-points, 7 steps) to 73 s (22 atoms, 128 k-points, 8 steps) on 16 vCPUs (AMD EPYC), summing to 2.8 min.", "Our DFT code, r²SCAN+U single point with band energies, 2 runs (22 atoms, 200 k-points, spin-polarised): 50 s (bands at 44 k-points) and 60 s (bands at 75 k-points) on 16 vCPUs (AMD EPYC).", "Our DFT code, r²SCAN+U single point with band energies (22 atoms, 20 k-points, bands at 11 k-points, spin-polarised): 26 s on 4 vCPUs (AMD EPYC).", "Our DFT code, r²SCAN+U+SOC single point with band energies (22 atoms, 20 k-points, bands at 11 k-points): 27 s on 16 vCPUs (AMD EPYC).", "Together these used 9.9 vCPU-hours."]}}